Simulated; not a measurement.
{"formula": "CrGa", "space_group": "R-3m", "property": "Bader charges", "method": {"name": "r²SCAN, with Bader's analysis of the density", "program": "our DFT code", "known_error": "In our tests on over 100 crystals, our DFT code's and VASP's mean charges of an element differed by 0.01 e in the median, and by about 0.3 e at most, in perchlorates, where our DFT code's match a calculation with all the electrons."}, "notes": ["Sites are numbered by element in the order of the structure's list, and are given only where an element's atoms differ by 0.05 e or more.", "A Bader charge is not an oxidation state: in a salt it's usually smaller, and in an alloy it also counts how the atoms share the space.", "Our own script averages the atoms' charges, and gives any maximum of the density on a bond between two like atoms of a non-metal or metalloid to those atoms.", "Electrons between the atoms, as in an electride, count as an atom's unless the density has a maximum there.", "The remaining notes are on the crystal's structure and ground state.", "A real form can lie above another if it is made at high pressure or temperature. DFT can also misrank two forms, as r²SCAN puts rutile above anatase, and hcp Co above bcc.", "r²SCAN puts the magnetic metals Cr, Fe and Co too low in energy beside many of their compounds, so one that has been made can seem unstable, most of all where that element is among its competing phases.", "r²SCAN can give a metal moments that are too large, or that the real one lacks, and can choose the wrong order.", "r²SCAN's large moments on Cr made several metals' volumes over 5% too large in our tests."], "values": {"mean_charges_e": {"Cr": 0.38, "Ga": -0.38}, "charges_of_unlike_sites_e": {"Cr1": 0.12, "Cr2": 0.36, "Cr3": 0.44, "Ga1": -0.76, "Ga2": -0.38, "Ga3": -0.32}, "mean_basin_volumes_Å3": {"Cr": 12.7, "Ga": 17.1}}, "structure": {"cell": {"a": 12.985, "c": 7.963}, "sites": [["Cr", "3a", 0, 0, 0], ["Cr", "18h", 0.0744, 0.9256, 0.2527], ["Cr", "18h", 0.1196, 0.8804, 0.5779], ["Ga", "3b", 0, 0, 0.5], ["Ga", "18f", 0.3814, 0, 0], ["Ga", "18h", 0.115, 0.885, 0.9229]], "relaxed_in": "r²SCAN", "starting_structure": "a calculated one from the Materials Project"}, "ground_state": {"method": "r²SCAN", "program": "our DFT code", "energy_above_hull_meV_per_atom": 59, "magnetic_order": "ferrimagnetic"}, "notes_on_the_results": {"notes": ["The remaining notes are on the crystal's structure and ground state.", "The crystal lies 59 meV per atom above another structure of this formula, one built by analogy with a form of MnGa, in space group P4/mmm."]}, "run_times": {"this_property": ["Our DFT code, r²SCAN single point with Bader charges (26 atoms, 256 k-points, spin-polarised): 98 s on 16 vCPUs (AMD EPYC)."]}}